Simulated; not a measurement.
{"formula": "Nb4AuGeC2", "space_group": "P-6m2", "property": "optical response and colour of a metal", "method": {"name": "r²SCAN", "program": "dft", "known_error": "In our tests on 21 metals, its reflectance near 633 nm missed the measured one by 4 percentage points in the median, but by 19 to 28 in copper, TiN and AuAl₂, and in an earlier test by 38 in VN."}, "notes": ["The spectrum is that of independent particles, without local fields or spin–orbit coupling. The free electrons' damping isn't calculated, but taken as 0.1 eV. The transitions between bands are smeared by 0.1 eV, and their lifetimes, which would smooth peaks and dips, are left out.", "A reflectance is a flat surface's at normal incidence, and the colour is that of its mirror reflection in daylight. They and ε are means over polarisations. The film is free-standing and has that mean ε, and the sunlight is AM1.5G. The sphere is far smaller than the wavelength, and a value for a range is a mean over photon energy. The dip is the lowest clear local minimum from 390 to 750 nm, and its place is only rough.", "The lowest plasmon is taken as the first energy at which ε₁ rises through zero with an ε₂ under 2, or under 5 if that zero is sharp. The strongest peak of energy loss can lie far higher. Over 8 eV ε₁ often grazes zero, so the plasmon can be many eV wide, and another zero could have counted. Its energy hasn't been tested against measurement."], "values": {"unscreened_plasma_energy_of_free_electrons_eV": 3.59, "least_unscreened_plasma_energy_over_polarisations_eV": 2.79, "polarisation_of_plasmon_and_onset": "across c", "lowest_plasmon_eV": 19.26, "interband_onset_eV": null, "reflectance_percent": {"450 nm": 48, "550 nm": 47, "633 nm": 55, "650 nm": 55}, "permittivity_at_633_nm": {"ε1": -1.1, "ε2": 21}, "dip_in_reflectance": {"wavelength_nm": 540, "reflectance_percent": 47}, "interband_ε2": {"0.5 eV": 53, "0.75 eV": 50, "1 eV": 56, "1.25 eV": 46, "1.5 eV": 29, "2 eV": 20, "3 eV": 19, "5 eV": 11}, "plasmonic_quality_−ε1/ε2_at_633_nm": 0.06, "colour_CIELAB": {"L*": 76, "a*": 5, "b*": 1, "C*": 5}, "sunlight_absorbed_by_an_opaque_piece_percent": 41, "daylight_through_a_10_nm_film_percent": 26, "width_of_hyperbolic_range_eV": 0.0, "absorption_of_a_small_sphere_in_water_um2_per_um3": {"400 to 700 nm": 13, "700 to 1350 nm": 4.2}, "mean_interband_ε2_from_800_to_2500_nm": 47}, "structure": {"cell": {"a": 3.222, "c": 13.09}, "sites": [["Nb", "2g", 0, 0, 0.3473], ["Nb", "2h", "1/3", "2/3", 0.1698], ["Au", "1a", 0, 0, 0], ["Ge", "1d", "1/3", "2/3", 0.5], ["C", "2i", "2/3", "1/3", 0.2563]], "relaxed_in": "r²SCAN", "starting_structure": "a calculated one from the Open Quantum Materials Database"}, "ground_state": {"method": "r²SCAN", "program": "dft", "energy_above_hull_meV_per_atom": 55, "magnetic_order": "none"}, "notes_on_the_results": {"notes": ["The free electrons' plasma energy is 3.59 eV (3.9 across c and 2.8 along c). The plasmon is given for light polarised across c, where the crystal conducts best. That polarisation's ε₁ first rises through zero at 0.68 eV, but with an ε₂ of 45 that is too damped to count as a plasmon. The lowest zero that is sharp, or has little loss, is the plasmon at 19.26 eV.", "For light polarised across c, the ε₂ of the transitions between bands is already over 1 at 0.3 eV, the lowest energy that is looked at, so no onset is given. A clear window, in which it stays under 1 just above the plasmon, is looked for only where the plasmon lies under 5 eV.", "The absorption of a small sphere of it in water has no strong, clear peak between 0.5 and 5 eV, but rises to 42 μm² per μm³ by 5 eV. The sphere's plasmon needs ε₁ near −3.5 and a small ε₂.", "From 5.46 eV to 6.27 eV, ε₁ is negative for one polarisation and positive for another, and that is the widest of several such stretches. But to count as hyperbolic it has to be larger in size than ε₂ in both, and no such range is 0.05 eV wide. Within that stretch it comes nearest at 5.68 eV, where ε is −1.4 + 10i across c and 3.4 + 10i along c."]}, "run_times": {"this_property": ["r²SCAN single point with independent-particle optics (8 atoms, 784 k-points, 105 bands, k·p interpolation between the k-points): 77 s on 4 vCPUs (AMD EPYC)."]}}